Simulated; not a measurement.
{"formula": "LiCr2S4", "space_group": "Fd-3m", "property": "relaxed structure and formation energy", "method": {"name": "r²SCAN", "program": "dft", "known_error": "On magnetic metals in our tests, it missed measured formation enthalpies by 0.08 eV per atom and volumes by 2% on average. Its competing phases and elements may have used any of our builds. Put on one zero, their energies agreed within 0.13 meV per atom in nine of ten, but about one magnetic run in fifty ended in another state."}, "notes": ["A learned potential took the relaxation's first steps, and DFT finished it. No distortion of lower symmetry was looked for, except any that an order of spins or orbitals brings, so the crystal may be unstable against one.", "The hull is built from a list of measured and predicted phases of these elements, in the same method. Most of those were relaxed by a learned potential and then loosely by DFT, which in a few left the potential's cell as it was.", "In our tests the cohesive energies of 22 transition metals missed by 0.4 eV per atom on average, and a compound carries its elements' errors in proportion.", "The states at the Fermi level are averaged over about 0.1 eV.", "The formation energy is relative to bcc Li, antiferromagnetic bcc Cr and orthorhombic S₈.", "The relaxed crystal is itself among the listed phases, one from the Materials Project.", "Without a U, r²SCAN can turn an insulating sulfide or selenide with moments into a metal, as r²SCAN did GaV₄S₈ in our tests, though most such metals had no gap in HSE06 either.", "r²SCAN can give a metal moments that are too large, or that the real one lacks, and can choose the wrong order."], "structure": {"origin_choice": 2, "cell": {"a": 9.967}, "sites": [["Li", "8a", 0.125, 0.125, 0.125], ["Cr", "16d", 0.5, 0.5, 0.5], ["S", "32e", 0.2601, 0.2601, 0.2601]], "relaxed_in": "r²SCAN", "before_relaxation": {"source": "a calculated one from the Materials Project", "space_group": "I4_1/amd", "origin_choice": 2, "cell": {"a": 7.166, "c": 9.708}, "sites": [["Li", "4a", 0, 0.75, 0.125], ["Cr", "8d", 0, 0, 0.5], ["S", "16h", 0, 0.0293, 0.2532]]}}, "values": {"formation_energy_eV_per_atom": -1.056, "energy_above_hull_meV_per_atom": 59, "cohesive_energy_eV_per_atom": 3.97, "band_gap_eV": 0.0, "states_at_fermi_level_per_eV_per_atom": 0.18, "unenhanced_sommerfeld_coefficient_mJ_per_K2_per_mol_of_atoms": 0.43, "density_g_per_cm3": 3.21, "volume_Å3_per_atom": 17.68, "magnetic_order": "ferromagnetic", "kind_of_order_is_decided_in_this_method": true, "net_moment_μB_per_formula_unit": 5.0, "dimensions_of_bonding": 3, "is_polar": false, "nearest_neighbours_Å": {"Li–S": 2.33, "Cr–S": 2.4}, "neighbours": {"Li": "4 S at 2.33 Å [LiS₄ tetrahedron]", "Cr": "6 S at 2.40 Å [CrS₆ octahedron, angles 85 to 95°]", "S": "1 Li at 2.33 Å and 3 Cr at 2.40 Å"}, "shortest_distances_of_other_pairs_Å": {"Cr–Cr": 3.52}, "lowest_mixture_of_other_formulas": [{"formula": "LiCrS2", "space_group": "P-3m1", "share_of_atoms": 0.571, "formation_energy_eV_per_atom": -1.299, "structure_is_from": "the Materials Project"}, {"formula": "Cr2S3", "space_group": "R-3", "share_of_atoms": 0.357, "formation_energy_eV_per_atom": -1.044, "structure_is_from": "the Materials Project"}, {"formula": "S", "share_of_atoms": 0.071}], "energy_above_that_mixture_meV_per_atom": 59}, "notes_on_the_results": {"notes": ["The crystal's relaxation began in space group I4_1/amd with 14 atoms in the primitive cell, and ended within 0.03 Å of the higher symmetry of space group Fd-3m.", "Through its 4 S, Li shares corners with 12 Cr. Through its 6 S, Cr shares edges with 6 Cr, and corners with 6 Li.", "Another structure of this formula, one from the Materials Project in space group C2/m, lies 7 meV per atom below the crystal. That structure has a formation energy of −1.063 eV per atom and 17.4 Å³ per atom, and is listed with 7 atoms in its primitive cell. On its own mesh of k-points, that structure's gap is zero in r²SCAN (a full calculation may find another magnetic order, and a gap that differs by about 1 eV).", "It has no gap, as the valence and conduction bands overlap, by at least 0.22 eV."]}, "run_times": {"relaxation_and_ground_state": ["The learned potential PET-OMat, first guess at the structure, which DFT may not use (14 atoms): 10 s on 4 vCPUs (AMD EPYC).", "r²SCAN single point, 4 runs (14 atoms): from 11 s (75 k-points, spin-polarised) to 26 s (6×6×6 k-mesh, spin-polarised, light settings) on 4 vCPUs (Intel Xeon), summing to 60 s.", "r²SCAN single point, 4 runs (spin-polarised, light settings): from 13 s (28 atoms, 96 k-points) to 18 s (14 atoms, 192 k-points) on 16 vCPUs (Intel Xeon), summing to 64 s.", "r²SCAN relaxation, 6 runs (spin-polarised): from 13 s (14 atoms, 7×7×7 k-mesh, 2 steps) to 66 s (28 atoms, 192 k-points, 2 steps) on 16 vCPUs (Intel Xeon), summing to 3.7 min.", "r²SCAN single point with band energies, 3 runs (14 atoms, 7×7×7 k-mesh, spin-polarised): from 10 s (bands at 45 k-points) to 35 s (bands at 307 k-points) on 16 vCPUs (Intel Xeon), summing to 78 s.", "Together these used 1.7 vCPU-hours."]}}